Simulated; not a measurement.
{"formula": "Ca(OH)2", "space_group": "P2_1/c", "property": "phonon spectrum", "method": {"name": "harmonic phonons by finite displacements in r²SCAN", "program": "The DFT code for the forces and phonopy 4.13 for the interpolation, with our own scripts for the force constants and sums", "known_error": "In our tests of r²SCAN on insulators without moments, the highest optical frequency at Γ, without any longitudinal shift, was typically 1.3% from the measured one (91 crystals) and the entropy at 298 K 1.2% (62), with nine in ten within about 6 and 4%, but one soft polar mode was 30% too low."}, "notes": ["The force constants are from frozen waves at 8 distinct wavevectors, on a superlattice that is at least 10 Å across.", "The LO–TO splitting is from Born charges and ε∞ found by perturbation theory with r²SCAN.", "The optical frequencies at Γ are without the shift of the longitudinal modes.", "The sums over the modes are given whether or not the crystal survives to each temperature, and leave out anharmonicity and thermal expansion.", "An instability between the calculated wavevectors could be missed, as could a weak one to a uniform strain.", "The Debye temperature is that of a Debye spectrum with the same mean frequency, and can lie far from the usual one, which rests on the sound waves.", "The dispersion's lines are in the reciprocal axes of the conventional cell, and run from Γ up to the wave that doubles the primitive cell. A point with * is interpolated, which is least sure for the lowest branches, and can make a real mode imaginary. At ζ = 0 the longitudinal modes have their shift for that direction.", "Wavevectors q are in the reciprocal axes of the conventional cell.", "The remaining notes are on the crystal's structure and ground state.", "A real form can lie above another if it is made at high pressure or temperature. DFT can also misrank two forms, as r²SCAN puts rutile above anatase, and hcp Co above bcc.", "The gap in r²SCAN is typically 20 to 30% too narrow, by our tests."], "values": {"has_imaginary_modes": false, "highest_frequency_cm-1": 3742, "optical_frequencies_at_gamma_cm-1": [120, 161, 169, 170, 174, 177, 185, 195, 196, 200, 216, 227, 227, 233, 246, 246, 254, 267, 271, 274, 296, 296, 298, 316, 323, 328, 330, 331, 369, 377, 394, 412, 412, 471, 507, 528, 649, 686, 699, 728, 752, 810, 850, 889, 899, 1020, 1032, 1043, 1047, 3474, 3475, 3477, 3480, 3735, 3738, 3738, 3740], "highest_longitudinal_frequency_at_gamma_cm-1": 3742, "frequencies_at_zone_boundary_cm-1": {"q = (1/2, 0, 0)": [81, 95, 119, 122, 148, 162, 165, 167, 190, 191, 191, 196, 205, 210, 214, 214, 236, 243, 249, 267, 273, 275, 283, 287, 308, 309, 317, 325, 336, 350, 354, 365, 391, 393, 410, 444, 498, 507, 545, 635, 694, 704, 728, 758, 812, 852, 882, 898, 1018, 1036, 1036, 1065, 3471, 3474, 3488, 3511, 3736, 3738, 3738, 3739], "q = (0, 1/2, 0)": [94, 94, 101, 101, 140, 140, 172, 172, 194, 194, 205, 205, 214, 214, 215, 215, 236, 236, 256, 256, 270, 270, 301, 301, 303, 303, 310, 310, 316, 316, 379, 379, 403, 403, 413, 413, 502, 502, 585, 585, 707, 707, 735, 735, 854, 854, 882, 882, 1027, 1027, 1058, 1058, 3475, 3475, 3478, 3478, 3736, 3736, 3740, 3740], "q = (0, 0, 1/2)": [102, 102, 105, 105, 149, 149, 171, 171, 175, 175, 198, 198, 216, 216, 230, 230, 252, 252, 264, 264, 280, 280, 283, 283, 301, 301, 320, 320, 347, 347, 367, 367, 385, 385, 386, 386, 501, 501, 635, 635, 692, 692, 739, 739, 842, 842, 891, 891, 1030, 1030, 1048, 1048, 3476, 3476, 3483, 3483, 3736, 3736, 3740, 3740], "q = (1/2, 1/2, 0)": [105, 105, 135, 135, 150, 150, 169, 169, 182, 182, 193, 193, 208, 208, 238, 238, 247, 247, 253, 253, 260, 260, 284, 284, 303, 303, 327, 327, 337, 337, 367, 367, 393, 393, 402, 402, 513, 513, 585, 585, 697, 697, 734, 734, 850, 850, 883, 883, 1029, 1029, 1056, 1056, 3473, 3473, 3492, 3492, 3737, 3737, 3739, 3739], "q = (0, 1/2, 1/2)": [109, 109, 134, 134, 150, 150, 165, 165, 168, 168, 192, 192, 232, 232, 232, 232, 240, 240, 258, 258, 283, 283, 296, 296, 308, 308, 311, 311, 349, 349, 368, 368, 381, 381, 389, 389, 504, 504, 615, 615, 708, 708, 708, 708, 861, 861, 879, 879, 1033, 1033, 1053, 1053, 3476, 3476, 3480, 3480, 3736, 3736, 3740, 3740], "q = (1/2, 1/2, 1/2)": [110, 110, 145, 145, 150, 150, 167, 167, 173, 173, 185, 185, 208, 208, 222, 222, 255, 255, 260, 260, 292, 292, 313, 313, 313, 313, 324, 324, 336, 336, 350, 350, 381, 381, 399, 399, 486, 486, 608, 608, 702, 702, 715, 715, 863, 863, 876, 876, 1041, 1041, 1043, 1043, 3478, 3478, 3480, 3480, 3737, 3737, 3739, 3739], "q = (1/2, 0, 1/2)": [117, 117, 132, 132, 152, 152, 156, 156, 177, 177, 192, 192, 220, 220, 227, 227, 243, 243, 267, 267, 286, 286, 295, 295, 306, 306, 325, 325, 334, 334, 357, 357, 377, 377, 412, 412, 475, 475, 617, 617, 698, 698, 747, 747, 837, 837, 889, 889, 1028, 1028, 1048, 1048, 3476, 3476, 3484, 3484, 3737, 3737, 3740, 3740]}, "dispersion_cm-1": {"(ζ, 0, 0)": {"ζ = 0": [0, 0, 0, 120, 161, 169, 170, 177, 178, 185, 196, 199, 200, 216, 227, 227, 246, 246, 254, 267, 269, 273, 274, 296, 298, 304, 316, 323, 328, 330, 369, 377, 394, 408, 412, 452, 471, 507, 541, 649, 699, 708, 728, 752, 816, 850, 889, 899, 1020, 1034, 1043, 1047, 3474, 3475, 3480, 3516, 3735, 3738, 3738, 3740], "ζ = 1/4*": [48, 59, 104, 133, 141, 153, 171, 176, 179, 186, 191, 204, 208, 211, 219, 233, 237, 242, 250, 265, 270, 273, 277, 287, 295, 308, 318, 330, 334, 339, 364, 376, 396, 401, 402, 448, 485, 507, 543, 642, 696, 706, 728, 755, 814, 851, 885, 899, 1019, 1035, 1037, 1058, 3472, 3475, 3484, 3514, 3736, 3738, 3738, 3740], "ζ = 1/2": [81, 95, 119, 122, 148, 162, 165, 167, 190, 191, 191, 196, 205, 210, 214, 214, 236, 243, 249, 267, 273, 275, 283, 287, 308, 309, 317, 325, 336, 350, 354, 365, 391, 393, 410, 444, 498, 507, 545, 635, 694, 704, 728, 758, 812, 852, 882, 898, 1018, 1036, 1036, 1065, 3471, 3474, 3488, 3511, 3736, 3738, 3738, 3739]}, "(0, ζ, 0)": {"ζ = 0": [0, 0, 0, 120, 166, 169, 174, 177, 177, 185, 195, 196, 200, 216, 227, 227, 233, 246, 254, 267, 271, 274, 291, 296, 296, 299, 316, 328, 330, 331, 369, 377, 390, 410, 412, 412, 507, 527, 528, 649, 686, 699, 728, 772, 810, 850, 889, 902, 1020, 1032, 1047, 1065, 3475, 3476, 3477, 3480, 3735, 3738, 3740, 3740], "ζ = 1/4*": [50, 53, 93, 117, 142, 151, 164, 173, 185, 192, 196, 207, 209, 210, 221, 236, 240, 245, 253, 264, 266, 276, 284, 291, 298, 306, 315, 321, 323, 326, 375, 377, 395, 410, 410, 413, 500, 517, 547, 626, 694, 708, 722, 761, 825, 861, 878, 897, 1023, 1030, 1051, 1064, 3475, 3476, 3477, 3479, 3736, 3738, 3740, 3740], "ζ = 1/2": [94, 94, 101, 101, 140, 140, 172, 172, 194, 194, 205, 205, 214, 214, 215, 215, 236, 236, 256, 256, 270, 270, 301, 301, 303, 303, 310, 310, 316, 316, 379, 379, 403, 403, 413, 413, 502, 502, 585, 585, 707, 707, 735, 735, 854, 854, 882, 882, 1027, 1027, 1058, 1058, 3475, 3475, 3478, 3478, 3736, 3736, 3740, 3740]}, "(0, 0, ζ)": {"ζ = 0": [0, 0, 0, 120, 161, 169, 170, 175, 177, 185, 196, 200, 205, 216, 227, 227, 236, 246, 246, 254, 267, 274, 295, 296, 298, 316, 323, 328, 330, 330, 369, 377, 377, 394, 412, 427, 471, 507, 599, 649, 697, 699, 728, 752, 829, 850, 889, 899, 1020, 1043, 1047, 1047, 3474, 3475, 3480, 3489, 3735, 3738, 3738, 3741], "ζ = 1/4*": [54, 54, 91, 130, 143, 163, 169, 175, 178, 182, 192, 196, 206, 227, 230, 238, 238, 244, 254, 257, 270, 274, 289, 293, 295, 314, 324, 328, 331, 342, 366, 370, 383, 387, 398, 413, 485, 506, 611, 647, 695, 695, 731, 748, 833, 849, 889, 895, 1023, 1039, 1048, 1048, 3474, 3478, 3479, 3488, 3735, 3737, 3739, 3741], "ζ = 1/2": [102, 102, 105, 105, 149, 149, 171, 171, 175, 175, 198, 198, 216, 216, 230, 230, 252, 252, 264, 264, 280, 280, 283, 283, 301, 301, 320, 320, 347, 347, 367, 367, 385, 385, 386, 386, 501, 501, 635, 635, 692, 692, 739, 739, 842, 842, 891, 891, 1030, 1030, 1048, 1048, 3476, 3476, 3483, 3483, 3736, 3736, 3740, 3740]}}, "density_of_states": {"bin_width_cm-1": 200, "percent_of_modes": [19, 38, 7, 9, 7, 7, 0, 0, 0, 0, 0, 0, 0, 0, 0, 0, 0, 7, 7]}, "mean_frequency_cm-1": 844, "mean_frequency_by_element_cm-1": {"Ca": 217, "O": 355, "H": 1647}, "debye_temperature_of_the_mean_frequency_K": 1620, "widest_gap_cm-1": 2406, "branch_groups": [{"branches": 36, "range_cm-1": [0, 454], "kinetic_energy_percent": {"O": 63, "Ca": 33}}, {"branches": 4, "range_cm-1": [470, 649], "kinetic_energy_percent": {"H": 84, "O": 12}}, {"branches": 4, "range_cm-1": [686, 772], "kinetic_energy_percent": {"H": 93}}, {"branches": 4, "range_cm-1": [810, 902], "kinetic_energy_percent": {"H": 95}}, {"branches": 4, "range_cm-1": [1018, 1065], "kinetic_energy_percent": {"H": 97}}, {"branches": 4, "range_cm-1": [3471, 3519], "kinetic_energy_percent": {"H": 94}}, {"branches": 4, "range_cm-1": [3735, 3742], "kinetic_energy_percent": {"H": 94}}], "zero_point_energy_meV_per_atom": 157.0, "vibrational_free_energy_meV_per_atom": {"50 K": 157, "100 K": 156, "200 K": 150, "298 K": 137, "600 K": 69, "1000 K": -67}, "vibrational_entropy_J_per_K_mol_atoms": {"50 K": 0.6, "100 K": 3.1, "200 K": 9.5, "298 K": 15.0, "600 K": 27.4, "1000 K": 37.8}, "isochoric_heat_capacity_J_per_K_mol_atoms": {"50 K": 1.6, "100 K": 6.2, "200 K": 12.3, "298 K": 15.5, "600 K": 19.4, "1000 K": 21.2}, "isochoric_specific_heat_at_298_K_J_per_g_K": 1.04, "mean_on_site_force_constant_N_per_m": {"Ca": 138, "O": 334, "H": 268}, "rms_displacement_along_one_axis_at_298_K_Å": {"Ca": 0.088, "O": 0.103, "H": 0.165}, "rms_displacement_along_one_axis_at_0_K_Å": {"Ca": 0.049, "O": 0.065, "H": 0.14}, "rms_displacement_by_axis_at_298_K_Å": {"Ca": {"a": 0.091, "b": 0.086, "c": 0.087}, "O": {"a": 0.102, "b": 0.104, "c": 0.106}, "H": {"a": 0.154, "b": 0.159, "c": 0.18}}}, "measured": ["Measured on Ca(OH)2 (portlandite, P-3m1): heat capacity 87.51 J/(mol K) (298 K).", "Measured on Ca(OH)2 (P-3m1): heat capacity 87.5 J/(mol K), or 17.5 J/(K·mol of atoms) (298.15 K, evaluated compilation).", "Measured on Ca(OH)2 (P-3m1): heat capacity 87.5 J/(mol K) (298.15 K, evaluated compilation).", "Measured on Ca(OH)2 (brucite type, P-3m1): highest zone-centre phonon 3645 cm⁻¹ (powder, infrared spectroscopy).", "Measured on Ca(OH)2 (portlandite, P-3m1): highest zone-centre phonon 3640 cm⁻¹ (powder, FTIR transmittance in KBr pellet).", "Measured on Ca(OH)2 (portlandite, P-3m1): standard entropy 83.4 J/(mol K) (298 K).", "Measured on Ca(OH)2 (CdI2 type, P-3m1): standard entropy 19.93 cal/(mol K) (298 K).", "Measured on Ca(OH)2 (portlandite, P-3m1): standard entropy 83.4 J/(mol K) (298.15 K)."], "structure": {"cell": {"a": 5.416, "b": 6.056, "c": 5.969, "beta": 104.41}, "sites": [["Ca", "4e", 0.1873, 0.0701, 0.3122], ["O", "4e", 0.0928, 0.739, 0.5051], ["O", "4e", 0.4267, 0.1224, 0.7213], ["H", "4e", 0.2747, 0.723, 0.5767], ["H", "4e", 0.3677, 0.5002, 0.2976]], "relaxed_in": "r²SCAN", "starting_structure": "a calculated one from the Materials Project"}, "ground_state": {"method": "r²SCAN", "program": "dft", "energy_above_hull_meV_per_atom": 20, "magnetic_order": "none"}, "notes_on_the_results": {"notes": ["The zone's boundary is listed only where a wave doubles the cell. The softest mode there has 65% of its kinetic energy on Ca and 33% on O, and moves the atoms mostly along c.", "The remaining notes are on the crystal's structure and ground state.", "The crystal lies 20 meV per atom above another structure of this formula, a measured one (COD 1001769) in space group P-3m1."]}, "run_times": {"this_property": ["r²SCAN single point, 33 runs (20 atoms, 64 k-points): 12 to 17 s each on 4 vCPUs (AMD EPYC), summing to 8.2 min.", "r²SCAN single point, 106 runs (40 atoms, 32 k-points): 6 to 13 s each on 16 vCPUs (AMD EPYC), summing to 18 min.", "r²SCAN DFPT permittivity and Born charges with their ground state (20 atoms, 48 k-points, further k-points of its own for the field's response): 14 s on 16 vCPUs (AMD EPYC).", "phonopy, phonon spectrum and thermal properties from given force constants (20 atoms): 6 s on 4 vCPUs (AMD EPYC).", "phonopy, phonon density of states from given force constants (20 atoms): 3 s on 4 vCPUs (AMD EPYC).", "phonopy, phonon dispersion from given force constants (20 atoms): 1 s on 4 vCPUs (AMD EPYC).", "Together these used 5.5 vCPU-hours."]}}